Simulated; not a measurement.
{"formula": "Al2SeS2", "space_group": "C2/m", "property": "one free layer's structure and bands, and the energy to peel it off the crystal", "method": {"name": "r²SCAN+rVV10, with HSE06 for the gap that is marked so", "program": "dft", "known_error": "In our tests its exfoliation energies lay within the wide scatter of measurements for three crystals and 35% under the one measurement for a fourth, the gaps of 11 monolayers were on average a fifth narrower than tunnelling spectra give on a substrate (which itself narrows them), and the ionisation energies of three dichalcogenides were within 0.15 eV of the usual values on a substrate, so that with the narrow gaps their affinities came out 0.4 to 0.6 eV too large, while wide-gap BN's ionisation energy was 1.5 eV too small. Those tests were all without HSE06."}, "notes": ["X lies along the layer's a, and Y along its b.", "The layer's values leave out spin–orbit coupling.", "The shortest contact between the crystal's layers is S–S.", "The layer was relaxed with about 14 Å of vacuum between its images, keeping its symmetry, and wasn't tested for distortions or unstable vibrations. Its cell is converged to about 0.3% by its stress, with any steps made between relaxations in fixed cells.", "The space group and the ground state are the bulk crystal's, as are the sizes of the errors in the later notes, though their warnings about the method hold for the layer too.", "The remaining notes are on the crystal's structure and ground state.", "The gap in r²SCAN+rVV10 is typically 20 to 30% too narrow, by our tests."], "caution": "Some of these results are doubtful; see the notes after them.", "values": {"exfoliation_energy_meV_per_Å2": 15.6, "exfoliation_energy_meV_per_atom": 34, "layer_band_gap_eV": 2.6, "layer_gap_is_direct": false, "layer_least_direct_gap_eV": 2.72, "layer_valence_top_at": "Γ", "layer_conduction_bottom_at": "a point 0.7 of the way from Γ to Y", "layer_band_gap_hse06_eV": 2.96, "layer_ionisation_energy_eV": 6.19, "layer_electron_affinity_eV": 3.59, "layer_magnetic_order": "none", "layer_thickness_between_outermost_nuclei_Å": 7.31, "layer_strain_when_freed_percent": 0.0, "layer_spacing_in_the_crystal_Å": 9.84, "shortest_contact_between_layers_Å": 3.85}, "structure": {"free_layer": {"layer_group_in_its_standard_setting": "p2_1/m11", "cell": {"a": 3.573, "b": 6.043, "gamma": 90.0}, "columns": ["element", "x", "y", "height_Å"], "atoms": [["Al", 0.25, 0.9481, -2.636], ["Al", 0.75, 0.5247, -1.876], ["Al", 0.25, 0.4753, 1.876], ["Al", 0.75, 0.0519, 2.636], ["Se", 0.25, 0.7373, -0.596], ["Se", 0.75, 0.2627, 0.596], ["S", 0.75, 0.7939, -3.657], ["S", 0.25, 0.3141, -2.773], ["S", 0.75, 0.6859, 2.773], ["S", 0.25, 0.2061, 3.657]], "relaxed_in": "r²SCAN+rVV10"}, "bulk_crystal": {"cell": {"a": 19.707, "b": 3.573, "c": 6.043, "beta": 93.11}, "sites": [["Al", "4i", 0.1159, 0, 0.4247], ["Al", "4i", 0.3455, 0, 0.9915], ["Se", "4i", 0.2195, 0, 0.2323], ["S", "4i", 0.1094, 0, 0.7897], ["S", "4i", 0.4362, 0, 0.7384]], "relaxed_in": "r²SCAN+rVV10", "starting_structure": "a calculated one from the Alexandria database"}}, "ground_state": {"method": "r²SCAN+rVV10", "program": "dft", "energy_above_hull_meV_per_atom": 50, "magnetic_order": "none"}, "notes_on_the_results": {"notes": ["Where the edges lie is less sure than the gap, since other valleys may come close.", "In HSE06, by the DFT code, at the same positions and without spin–orbit coupling, the layer's gap is 2.96 eV, indirect by 0.14 eV. The crystal's gap in HSE06 is 2.87 eV.", "The remaining notes are on the crystal's structure and ground state.", "Another structure of this formula, one from OQMD in space group I4_1md, lies 30 meV per atom below the crystal."]}, "run_times": {"this_property": ["r²SCAN+rVV10 single point, 8 runs (10 atoms): from 9 s to 14 s (both of those: 84 k-points) on 4 vCPUs (AMD EPYC), summing to 93 s.", "r²SCAN+rVV10 relaxation in a fixed cell, 3 runs (10 atoms, 28 k-points, cell with vacuum): from 9 s (6 steps) to 10 s (7 steps) on 16 vCPUs (AMD EPYC), summing to 29 s.", "r²SCAN+rVV10 single point with band energies, 2 runs (10 atoms, 28 k-points, cell with vacuum): 8 s (bands at 31 k-points) and 14 s (bands at 60 k-points) on 16 vCPUs (AMD EPYC).", "HSE06 single point with band energies, 2 runs (10 atoms): 16 s (64 k-points, bands at 3 k-points) and 22 s (24 k-points, bands at 4 k-points, cell with vacuum) on 16 vCPUs (AMD EPYC).", "Together these used 30 vCPU-minutes."]}}